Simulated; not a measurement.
{"formula": "VCr2Ge", "space_group": "P4_2/mmc", "property": "magnetic ground state among collinear orders", "method": {"name": "r²SCAN", "program": "dft", "known_error": "On metals of V to Ni other than oxides and halides in our tests, it told rightly whether a magnet has a net moment or is an antiferromagnet in 82 of 96, made strong magnets' net moments 14% too large on average, and gave moments to 13 of 22 that have no magnetic order. Its competing phases and elements may have used any of our builds. Put on one zero, their energies agreed within 0.13 meV per atom in nine of ten, but about one magnetic run in fifty ended in another state."}, "notes": ["The moments are spins alone, and a site's is that within a sphere whose radius is about 0.4 of its atom's shortest bond.", "r²SCAN puts the magnetic metals Cr, Fe and Co too low in energy beside many of their compounds, so one that has been made can seem unstable, most of all where that element is among its competing phases.", "Plain r²SCAN's moments in the antiferromagnetic metals that we tested were about right where the measured ones are large, but 1 to 2 μB too high where those are about 2 μB or less. Plain r²SCAN also gives moments, small or large, to many metals that have no magnetic order."], "caution": "Some of these results are doubtful; see the notes after them.", "values": {"magnetic_order": "antiferromagnetic", "kind_of_order_is_decided_in_this_method": true, "net_moment_μB_per_formula_unit": 0.0, "site_moments_μB": {"Cr": [1.82, -1.82]}, "list_of_orders": [{"order": "the ground state's order (spins opposed in all of the Cr–Cr pairs at 2.26 Å, half at 2.80 Å and none at 4.59 Å)", "energy_meV_per_magnetic_atom": -25}, {"order": "spins opposed in all of the Cr–Cr pairs at 2.26 Å, half at 2.80 Å and all at 4.59 Å (1.3 μB on Cr)", "energy_meV_per_magnetic_atom": -18.5}, {"order": "spins opposed in all of the Cr–Cr pairs at 2.26 Å and none at 4.59 Å (1.3 μB on only half of the Cr)", "energy_meV_per_magnetic_atom": -10.7}, {"order": "no moments", "energy_meV_per_magnetic_atom": 0}]}, "structure": {"cell": {"a": 4.677, "c": 4.654}, "sites": [["V", "2e", 0, 0, 0.25], ["Cr", "4k", 0.251, 0.5, 0.5], ["Ge", "2c", 0, 0.5, 0]], "relaxed_in": "r²SCAN", "starting_structure": "a calculated one from the Open Quantum Materials Database"}, "ground_state": {"method": "r²SCAN", "program": "dft", "energy_above_hull_meV_per_atom": 44}, "notes_on_the_results": {"notes": ["By their coarse meshes of k-points, the list's energies can be several meV off.", "The crystal lies 44 meV per atom above another structure of this formula, one built by analogy with a form of Mn₂VGe, in space group Fm-3m.", "Spins are opposed in all of the Cr–Cr pairs at 2.33 Å and in all at 2.35 Å. The spins form alternating (110) layers, 1.7 Å apart.", "This is the lowest state found from 18 collinear starts. The list's distances and energies, per Cr, are from rougher runs with fewer k-points, on the structure relaxed from parallel spins. With the two compared states relaxed and with the full k-points, this state lies 47 meV per Cr below the state without moments.", "In its magnetic order, a distortion strains the crystal by up to 0.6%, which is averaged out in the structure that is given."]}}